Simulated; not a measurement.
{"formula": "AlF3", "space_group": "P4/mbm", "property": "Seebeck coefficient against doping and temperature", "of": {"carriers": "electrons"}, "method": {"name": "Boltzmann equation at a constant relaxation time, on r²SCAN's bands with spin–orbit coupling", "program": "The DFT code and BoltzTraP2 26.3.1", "known_error": "In our only tests with gaps over 1 eV in r²SCAN, on three oxides and TiCoSb, whose gaps reach 2.2 eV, it fell short of all 14 measured coefficients, typically by a third. Our checks add no k-points between the lines that a note describes, so a value can occasionally be off by several times what they show, above all where many bands cross near an edge, as in a supercell."}, "notes": ["Each mass is that of one parabolic band with as many electrons and the same conductivity or Seebeck coefficient.", "The values without an axis are for grains of all orientations side by side.", "While one sign of carrier conducts, the coefficient depends on how the relaxation time changes with energy, and not on its length. The second set of values has scattering in proportion to the density of states, which in doped crystals missed measurements by more, nearly always falling short, and sometimes had the wrong sign.", "The highest power factor is sought among the dopings of 10¹⁷ to 10²¹ per cm³ that give the coefficient the carriers' own sign, and leave the Fermi level within 0.5 eV of the gap.", "Doping only moves the Fermi level in the static crystal's bands, which is crude at 10²¹ per cm³. Phonon drag and polarons are left out, and whether the crystal can be so doped or so heated isn't calculated.", "The remaining notes are on the crystal's structure and ground state.", "The gap of a halide in r²SCAN is typically 25 to 35% too narrow, by our tests."], "structure": {"cell": {"a": 11.488, "c": 3.597}, "sites": [["Al", "2c", 0, 0.5, 0.5], ["Al", "8j", 0.0759, 0.208, 0.5], ["F", "2d", 0, 0.5, 0], ["F", "4h", 0.2845, 0.7845, 0.5], ["F", "8i", 0.0773, 0.2085, 0], ["F", "8j", 0.0002, 0.3446, 0.5], ["F", "8j", 0.0671, 0.8588, 0.5]], "relaxed_in": "r²SCAN", "starting_structure": "a calculated one from the Materials Project"}, "values": {"net_doping_per_cm3": [1e+18, 1e+19, 1e+20, 1e+21], "seebeck_coefficient_microvolt_per_K": {"300 K": [-424, -232, -78, null], "600 K": [-513, -316, -137, null], "900 K": [-566, -368, -182, null]}, "seebeck_coefficient_with_scattering_by_density_of_states_microvolt_per_K": {"300 K": [-381, -192, null, null], "600 K": [-469, -274, -102, null], "900 K": [-520, -323, -141, null]}, "seebeck_coefficient_by_axis_microvolt_per_K": {"a": {"300 K": [-423, -231, -78, null], "600 K": [-513, -317, -138, null], "900 K": [-566, -369, -182, null]}, "c": {"300 K": [-427, -234, -76, null], "600 K": [-513, -316, -136, null], "900 K": [-565, -368, -181, null]}}, "conductivity_over_relaxation_time_1e18_per_ohm_m_s": {"300 K": [0.049, 0.49, 4.8, null], "600 K": [0.048, 0.48, 4.8, null], "900 K": [0.048, 0.48, 4.7, null]}, "conductivity_over_relaxation_time_by_axis_1e18_per_ohm_m_s": {"a": {"300 K": [0.048, 0.48, 4.8, null], "600 K": [0.048, 0.48, 4.7, null], "900 K": [0.047, 0.47, 4.7, null]}, "c": {"300 K": [0.049, 0.49, 4.9, null], "600 K": [0.049, 0.49, 4.8, null], "900 K": [0.048, 0.48, 4.8, null]}}, "fermi_level_above_the_conduction_band_bottom_eV": {"300 K": [-0.06, 0.01, 0.13, null], "600 K": [-0.18, -0.05, 0.12, null], "900 K": [-0.31, -0.13, 0.09, null]}, "conductivity_mass_in_electron_masses": {"300 K": [0.58, 0.58, 0.58, null], "600 K": [0.58, 0.59, 0.59, null], "900 K": [0.59, 0.59, 0.6, null]}, "seebeck_mass_in_electron_masses": {"300 K": [0.58, 0.58, 0.58, null], "600 K": [0.58, 0.58, 0.58, null], "900 K": [0.58, 0.58, 0.59, null]}, "highest_power_factor_over_relaxation_time_1e10_W_per_m_K2_s": {"300 K": 3.2, "600 K": 9.0, "900 K": null}, "doping_at_that_power_factor_per_cm3": {"300 K": 4e+19, "600 K": 1e+20, "900 K": null}, "seebeck_coefficient_at_that_power_factor_microvolt_per_K": {"300 K": -130, "600 K": -132, "900 K": null}, "gap_of_these_bands_eV": 8.67}, "ground_state": {"method": "r²SCAN", "program": "dft", "energy_above_hull_meV_per_atom": 15, "magnetic_order": "none"}, "notes_on_the_results": {"notes": ["The bands have a gap of 8.67 eV, against a gap of 8.68 eV without spin–orbit coupling.", "Within 0.3 eV of their bottom, the conduction bands have minima at Γ (one valley).", "The sums count the calculated bands' states within 1.2 eV of the band edges, with BoltzTraP2's limit on the Fermi function's argument (fd._FD_XMAX) set to 60. For the second set, our script finds the mean squared velocity at each energy in bins of 0.005 meV, on up to eight randomly shifted k-meshes.", "BoltzTraP2 interpolated the bands from 188 k-points that symmetry leaves distinct, and misses further points near the edges by about 3 meV. The crystal's lattice planes lie up to 11.5 Å apart, so each k-point near a band edge was put on a line of 12 across the zone, at right angles to those planes. As a check, the sums were repeated with lines of half as many, with other random shifts. That changes the given tables of Seebeck coefficients and conductivities by 5% or less, with a coefficient's size taken as at least 86 μV/K and at most 500. Any that it changes by over 5%, or doesn't give, is null, as is an axis's coefficient wherever its conductivity is. So is any mass or power factor that rests on one, or itself changes by over 10%, or whose best doping isn't settled.", "A Seebeck coefficient is also null where the Fermi level would lie over 0.5 eV beyond the gap, which wasn't calculated.", "The remaining notes are on the crystal's structure and ground state.", "The crystal lies 15 meV per atom above another structure of this formula, a measured one (COD 1000467) in space group R-3c."]}, "run_times": {"this_property": ["r²SCAN+SOC single point with band energies, 3 runs (40 atoms, 20 k-points): from 22 s (bands at 12 k-points) to 63 s (bands at 72 k-points) on 16 vCPUs (AMD EPYC), summing to 1.9 min.", "r²SCAN+SOC single point with band energies (40 atoms, 20 k-points, bands at 129 k-points): 3.5 min on 16 vCPUs (Intel Xeon).", "BoltzTraP2, band interpolation and Boltzmann transport, 2 runs (40 atoms, 40 bands): 36 s (188 irreducible k-points) and 37 s (101 irreducible k-points) on 4 vCPUs (AMD EPYC).", "BoltzTraP2, band interpolation and search for valleys (40 atoms, 40 bands, 65 irreducible k-points): 3 s on 4 vCPUs (AMD EPYC).", "Together these used 90 vCPU-minutes."]}}